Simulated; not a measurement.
{"formula": "K4SnSb2F14", "space_group": "P-1", "property": "infrared spectrum", "method": {"name": "r²SCAN, from the harmonic vibrations at Γ and the Born charges", "program": "dft", "known_error": "In our tests of r²SCAN on 200 measured infrared and Raman lines of 41 crystals, half of the frequencies were within 1.6% and nine in ten within 7%, soft ones worst, but no intensity was compared with a measurement."}, "notes": ["By symmetry, the optical modes are 30Ag, seen in Raman spectra alone; and 30Au, seen in infrared spectra alone.", "Only a few kinds of bond are examined in naming a mode's motion, so it may also stretch others.", "The lines are at their harmonic, transverse frequencies. Stability away from Γ wasn't calculated. Intensities are areas, averaged over directions and for a mole of the formula as it's written. A relative one has the largest as 100, and is null where symmetry forbids the line. Only the main shares of the kinetic energy are given.", "The values leave out spin–orbit coupling.", "The remaining notes are on the crystal's structure and ground state.", "The gap of a halide in r²SCAN is typically 25 to 35% too narrow, by our tests."], "values": {"infrared_active_lines": 30, "strongest_line_cm-1": 355, "its_intensity_km_per_mol": 751, "total_intensity_km_per_mol": 4394, "highest_polar_longitudinal_frequency_cm-1": 582, "lines": [{"frequency_cm-1": 52, "symmetry": "Au", "relative_intensity": 3, "raman_active": false, "kinetic_energy": "F 48%, Sn 22%, Sb 16%"}, {"frequency_cm-1": 55, "symmetry": "Au", "relative_intensity": 2, "raman_active": false, "kinetic_energy": "F 63%"}, {"frequency_cm-1": 56, "symmetry": "Ag", "relative_intensity": null, "raman_active": true, "kinetic_energy": "F 54%, Sb 35%"}, {"frequency_cm-1": 68, "symmetry": "Ag", "relative_intensity": null, "raman_active": true, "kinetic_energy": "F 37%, Sb 35%, K 28%"}, {"frequency_cm-1": 68, "symmetry": "Au", "relative_intensity": 6, "raman_active": false, "kinetic_energy": "F 35%, Sn 29%, Sb 26%"}, {"frequency_cm-1": 71, "symmetry": "Ag", "relative_intensity": null, "raman_active": true, "kinetic_energy": "F 70%, Sb 15%"}, {"frequency_cm-1": 76, "symmetry": "Ag", "relative_intensity": null, "raman_active": true, "kinetic_energy": "F 53%, K 26%, Sb 20%"}, {"frequency_cm-1": 82, "symmetry": "Au", "relative_intensity": 8, "raman_active": false, "kinetic_energy": "F 31%, K 31%, Sn 23%"}, {"frequency_cm-1": 88, "symmetry": "Ag", "relative_intensity": null, "raman_active": true, "kinetic_energy": "F 41%, Sb 32%, K 27%"}, {"frequency_cm-1": 92, "symmetry": "Ag", "relative_intensity": null, "raman_active": true, "kinetic_energy": "F 44%, K 30%, Sb 26%"}, {"frequency_cm-1": 97, "symmetry": "Ag", "relative_intensity": null, "raman_active": true, "kinetic_energy": "F 53%, K 29%, Sb 18%"}, {"frequency_cm-1": 100, "symmetry": "Au", "relative_intensity": 1, "raman_active": false, "kinetic_energy": "F 48%, K 40%"}, {"frequency_cm-1": 107, "symmetry": "Ag", "relative_intensity": null, "raman_active": true, "kinetic_energy": "F 66%, K 25%"}, {"frequency_cm-1": 110, "symmetry": "Au", "relative_intensity": 6, "raman_active": false, "kinetic_energy": "K 71%, F 19%"}, {"frequency_cm-1": 112, "symmetry": "Au", "relative_intensity": 14, "raman_active": false, "kinetic_energy": "K 55%, F 38%"}, {"frequency_cm-1": 118, "symmetry": "Ag", "relative_intensity": null, "raman_active": true, "kinetic_energy": "K 61%, F 39%"}, {"frequency_cm-1": 122, "symmetry": "Au", "relative_intensity": 28, "raman_active": false, "kinetic_energy": "K 52%, F 41%"}, {"frequency_cm-1": 124, "symmetry": "Ag", "relative_intensity": null, "raman_active": true, "kinetic_energy": "K 75%, F 18%"}, {"frequency_cm-1": 129, "symmetry": "Au", "relative_intensity": 9, "raman_active": false, "kinetic_energy": "K 65%, F 27%"}, {"frequency_cm-1": 131, "symmetry": "Ag", "relative_intensity": null, "raman_active": true, "kinetic_energy": "K 58%, F 41%"}, {"frequency_cm-1": 138, "symmetry": "Au", "relative_intensity": 13, "raman_active": false, "kinetic_energy": "F 68%, K 22%"}, {"frequency_cm-1": 148, "symmetry": "Ag", "relative_intensity": null, "raman_active": true, "kinetic_energy": "K 67%, F 31%"}, {"frequency_cm-1": 155, "symmetry": "Au", "relative_intensity": 5, "raman_active": false, "kinetic_energy": "K 47%, F 44%"}, {"frequency_cm-1": 156, "symmetry": "Ag", "relative_intensity": null, "raman_active": true, "kinetic_energy": "F 74%, K 25%"}, {"frequency_cm-1": 161, "symmetry": "Au", "relative_intensity": 6, "raman_active": false, "kinetic_energy": "K 72%, F 19%"}, {"frequency_cm-1": 163, "symmetry": "Ag", "relative_intensity": null, "raman_active": true, "kinetic_energy": "K 52%, F 34%"}, {"frequency_cm-1": 170, "symmetry": "Au", "relative_intensity": 1, "raman_active": false, "kinetic_energy": "F 94%"}, {"frequency_cm-1": 172, "symmetry": "Au", "relative_intensity": 3, "raman_active": false, "kinetic_energy": "F 80%"}, {"frequency_cm-1": 175, "symmetry": "Au", "relative_intensity": 1, "raman_active": false, "kinetic_energy": "F 83%"}, {"frequency_cm-1": 180, "symmetry": "Ag", "relative_intensity": null, "raman_active": true, "kinetic_energy": "F 58%, K 39%"}, {"frequency_cm-1": 187, "symmetry": "Ag", "relative_intensity": null, "raman_active": true, "kinetic_energy": "F 76%, K 23%"}, {"frequency_cm-1": 200, "symmetry": "Au", "relative_intensity": 46, "raman_active": false, "kinetic_energy": "F 83%"}, {"frequency_cm-1": 220, "symmetry": "Ag", "relative_intensity": null, "raman_active": true, "kinetic_energy": "F 85%"}, {"frequency_cm-1": 223, "symmetry": "Au", "relative_intensity": 11, "raman_active": false, "kinetic_energy": "F 89%"}, {"frequency_cm-1": 231, "symmetry": "Ag", "relative_intensity": null, "raman_active": true, "kinetic_energy": "F 99%"}, {"frequency_cm-1": 237, "symmetry": "Au", "relative_intensity": 39, "raman_active": false, "kinetic_energy": "F 77%, Sn 21%"}, {"frequency_cm-1": 240, "symmetry": "Ag", "relative_intensity": null, "raman_active": true, "kinetic_energy": "F 98%"}, {"frequency_cm-1": 243, "symmetry": "Au", "relative_intensity": 27, "raman_active": false, "kinetic_energy": "F 70%, Sn 22%"}, {"frequency_cm-1": 246, "symmetry": "Ag", "relative_intensity": null, "raman_active": true, "kinetic_energy": "F 99%"}, {"frequency_cm-1": 255, "symmetry": "Au", "relative_intensity": 10, "raman_active": false, "kinetic_energy": "F 75%, Sn 21%"}, {"frequency_cm-1": 265, "symmetry": "Au", "relative_intensity": 16, "raman_active": false, "kinetic_energy": "F 84%"}, {"frequency_cm-1": 275, "symmetry": "Ag", "relative_intensity": null, "raman_active": true, "kinetic_energy": "F 93%"}, {"frequency_cm-1": 275, "symmetry": "Au", "relative_intensity": 5, "raman_active": false, "kinetic_energy": "F 93%"}, {"frequency_cm-1": 300, "symmetry": "Ag", "relative_intensity": null, "raman_active": true, "kinetic_energy": "F 86%"}, {"frequency_cm-1": 312, "symmetry": "Ag", "relative_intensity": null, "raman_active": true, "kinetic_energy": "F 96%"}, {"frequency_cm-1": 313, "symmetry": "Au", "relative_intensity": 13, "raman_active": false, "kinetic_energy": "F 90%"}, {"frequency_cm-1": 355, "symmetry": "Au", "relative_intensity": 100, "raman_active": false, "kinetic_energy": "F 87%", "motion": "stretches Sb–F"}, {"frequency_cm-1": 375, "symmetry": "Ag", "relative_intensity": null, "raman_active": true, "kinetic_energy": "F 84%, Sb 15%", "motion": "stretches Sb–F"}, {"frequency_cm-1": 403, "symmetry": "Au", "relative_intensity": 1, "raman_active": false, "kinetic_energy": "F 100%", "motion": "stretches Sb–F"}, {"frequency_cm-1": 406, "symmetry": "Ag", "relative_intensity": null, "raman_active": true, "kinetic_energy": "F 97%", "motion": "stretches Sb–F"}, {"frequency_cm-1": 455, "symmetry": "Ag", "relative_intensity": null, "raman_active": true, "kinetic_energy": "F 100%", "motion": "stretches Sn–F"}, {"frequency_cm-1": 459, "symmetry": "Ag", "relative_intensity": null, "raman_active": true, "kinetic_energy": "F 100%", "motion": "stretches Sn–F"}, {"frequency_cm-1": 498, "symmetry": "Au", "relative_intensity": 65, "raman_active": false, "kinetic_energy": "F 89%", "motion": "stretches Sb–F"}, {"frequency_cm-1": 502, "symmetry": "Ag", "relative_intensity": null, "raman_active": true, "kinetic_energy": "F 88%", "motion": "stretches Sb–F"}, {"frequency_cm-1": 529, "symmetry": "Au", "relative_intensity": 60, "raman_active": false, "kinetic_energy": "F 81%, Sn 16%", "motion": "stretches Sn–F"}, {"frequency_cm-1": 532, "symmetry": "Au", "relative_intensity": 52, "raman_active": false, "kinetic_energy": "F 81%, Sn 17%", "motion": "stretches Sn–F"}, {"frequency_cm-1": 537, "symmetry": "Au", "relative_intensity": 17, "raman_active": false, "kinetic_energy": "F 79%, Sn 20%", "motion": "stretches Sn–F"}, {"frequency_cm-1": 553, "symmetry": "Ag", "relative_intensity": null, "raman_active": true, "kinetic_energy": "F 92%", "motion": "stretches Sb–F"}, {"frequency_cm-1": 557, "symmetry": "Au", "relative_intensity": 17, "raman_active": false, "kinetic_energy": "F 82%", "motion": "stretches Sn–F and Sb–F"}, {"frequency_cm-1": 557, "symmetry": "Ag", "relative_intensity": null, "raman_active": true, "kinetic_energy": "F 94%", "motion": "stretches Sn–F and Sb–F"}]}, "structure": {"cell": {"a": 6.728, "b": 7.431, "c": 7.586, "alpha": 92.57, "beta": 91.72, "gamma": 115.79}, "sites": [["K", "2i", 0.1481, 0.2665, 0.5855], ["K", "2i", 0.2844, 0.5519, 0.1434], ["Sn", "1a", 0, 0, 0], ["Sb", "2i", 0.3965, 0.8136, 0.6892], ["F", "2i", 0.061, 0.7697, 0.0546], ["F", "2i", 0.0803, 0.623, 0.6716], ["F", "2i", 0.1481, 0.1381, 0.2293], ["F", "2i", 0.2772, 0.9377, 0.4948], ["F", "2i", 0.2803, 0.1272, 0.8801], ["F", "2i", 0.4027, 0.5719, 0.8134], ["F", "2i", 0.4304, 0.662, 0.484]], "relaxed_in": "r²SCAN", "starting_structure": "a measured one from the Crystallography Open Database"}, "ground_state": {"method": "r²SCAN", "program": "dft", "energy_above_hull_meV_per_atom": 0, "magnetic_order": "none"}, "notes_on_the_results": {"notes": ["The Born charges, as means over directions and each element's atoms, are 1.23 for K, 3.64 for Sn, 3.32 for Sb and −1.09 for F. A line's dipole needn't follow from the mean Born charges, since their principal values run from 2.67 to 4.22 for Sb and from −2.07 to −0.56 for F."]}, "run_times": {"this_property": ["r²SCAN DFPT Γ-point phonons, permittivity and Born charges with their ground state (21 atoms, 36 k-points, further k-points of its own for the field's response): 71 s on 16 vCPUs (Intel Xeon)."]}}